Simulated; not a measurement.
{"property": "core-level binding energies and their shifts (XPS)", "surface": "bare NiSi(010), in the setting Pnma, whose b is the shortest axis", "species": "Cl2 (chlorine), after a reaction on the surface. It is split into 2 × Cl (bonded to the surface's Si). Within the adsorbate 1 Cl–Cl bond opened.", "structure_from": "r²SCAN+rVV10 in our DFT code relaxed it, after a search with a learned potential. That search was for the whole adsorbate and met this product on the way, so other products may lie lower, and the barrier to it wasn't calculated. In that functional it lies at -5.19 eV from the clean slab and the free adsorbate.", "series": ["Core levels of the products of the adsorption of the halogens on bare NiSi(010), in the setting Pnma, whose b is the shortest axis, changing the halogen", "Core levels of the products of the adsorption of chlorinating gases on bare NiSi(010), in the setting Pnma, whose b is the shortest axis, changing the gas", "Core levels of the products of the adsorption of Cl2 on bare silicides and aluminides, changing the compound"], "slab": "The slab was cut from the bulk crystal, with 5 atomic layers. The lowest 2 are held at the bulk's places. Here its cell has 40 Ni, 40 Si and 2 Cl in all, on 1.13 nm², which makes 0.89 of the added species per nm². This five-layer slab takes a (1×2) distortion of up to 0.5 Å, which is calculated and not a measured one, and an adsorbate can change it. The clean face is metastable, as a rearranged form of a slab of 80 atoms lies about 0.1 eV lower in r²SCAN+rVV10.", "definition": "A binding energy is the energy that takes one electron out of that atom's core shell, with the other electrons relaxed and the nuclei held, as in the main line of an X-ray photoelectron spectrum (XPS). It counts from the Fermi level. For a shift from a gas, the clean face's work function is added. A shift is this line less the other, so that a positive one is a higher binding energy. Its initial-state part is the change in the depth of the shell's Kohn–Sham level without a hole, and its final-state part is the rest, which is negative where the hole is better screened. Satellites, multiplets and vibrations are left out.", "method": "Plane-wave PAW DFT in VASP 6.6.1, in r²SCAN, RPBE and PBEsol, all on that one structure, with a cutoff of 450 eV, real-space projectors, Gaussian smearing of 0.15 eV, a shifted 3×3 mesh, and the Coulomb kernel cut off across the vacuum. The PAW files are Ni, Si_GW and Cl_GW. Each energy is the difference of two self-consistent total energies, with and without the hole (ΔSCF). The hole is spherical and has no spin, and the rest of the core is frozen. The runs have no spin. The electron goes to the Fermi level. Our own classical correction, for a charge and its mirror image with the calculated dipole, takes out the repulsion of the hole's periodic images. Charges are Bader's, from critic2, and count the hole's own. They're only a rough guide to a shift, since a hole makes its atom's basin swell, and the border between two atoms of one element moves easily. So a species' gain of Bader electrons overstates what the hole draws from the slab, most of all where its atom is bonded to the surface. A bond here is a distance within about 0.4 Å of the sum of two covalent radii.", "scale": "The calculation gives only differences, so each functional is made to match one measured line of each element, which no shift depends on: Cl 2p3/2 at 207.39 eV in HCl gas (as given by Beach, 1985); Si 2p3/2 at 107.1 eV in SiH4 gas (our estimate from the 107.3 eV that Ozaki et al., 2016 give for Si 2p, which we take for the doublet's centre); Ni 2p3/2 at 852.8 eV from the Fermi level in NiAl (as given by Hsu et al., 1988).", "known_errors": "Our lab check was on faces of metals, clean and with atoms or small molecules. r²SCAN missed 19 measured shifts of the substrate's own top atoms by 0.07 eV on average, or 20% of their mean size (RPBE by 0.06 eV and PBEsol by 0.06 eV), and by 0.1 at most, and had the right sign in 15 of the 15 of 0.2 eV or more. It missed 34 binding energies by 0.20 eV on average, or 0.05% (RPBE by 0.26 eV and PBEsol by 0.27 eV), and by 0.7 at most. In a change of those from one species or surface to another it missed by 0.29 eV, or 23% of the changes' mean size. That met our own marks. It had no case like this one, with such a species on this sort of substrate, so these values' errors may be larger. The scale of Ni is set in a metallic crystal, and carries over to other materials less well. On such scales r²SCAN's binding energies of gases were off from measurements by -0.1 to +0.1 eV for Sn, -1.2 to -0.3 eV for Ti, -1.1 to -0.3 eV for Cr, +0.3 to +0.4 eV for Fe and +0.2 to +0.9 eV for Co (at most 0.3%), and no other element was tested. A distance between such a line and another element's has that error too, and shifts between like compounds should be surer. On the molecules by which we chose the PAW files, r²SCAN's shifts differed on average from those of all-electron PySCF, whose whole core relaxes, by 0.09 eV for Cl (3%; 7 molecules; 0.03 eV in the final-state part alone), 0.18 eV for Si (7%; 6 molecules; 0.11 eV in the final-state part alone) and 0.08 eV for Ni (8%; 3 molecules; 0.23 eV in the final-state part alone). In tests on Al, Cu or Ru, a line moved by 0.02 eV on average and 0.07 at most with the holes twice as far apart, at the same coverage (6 holes, in PBEsol); by 0.01 eV on average and 0.02 at most with a finer k-mesh (6 holes, in PBEsol); by 0.04 eV on average and 0.14 at most with a cutoff of 600 eV and exact projectors (6 holes, in r²SCAN). At the top of a tall species the holes' distance moved one by 0.11 eV. No thicker slab of a metal was tested. No shift of a surface species from a free molecule was checked against measurements, and such a one also has the error of the face's vacuum level. The lines are for this coverage, and include the field of the species in the other cells. In three PBEsol tests outside metals, a quarter of the coverage moved a line by 0.14 to 0.37 eV, or 14 to 27% of the species' change to the vacuum level. A line also depends on its structure: bonds 0.02 Å shorter moved one molecule's Hf 4f by 0.22 eV.", "substrate": {"about": "Its own lines are of a hole in a supercell of 96 atoms of the bulk crystal, at the slab's calculated lattice. The scales' crystals have lattices of their own, so even a pure metal's line can differ a little from the one that sets its scale.", "binding_energy_eV": {"Ni 2p3/2": {"r²SCAN": 853.74, "RPBE": 853.68, "PBEsol": 853.66}, "Si 2p3/2": {"r²SCAN": 99.57, "RPBE": 99.68, "PBEsol": 99.77}}, "clean_face's_work_function_eV": {"r²SCAN": 4.72, "RPBE": 4.54, "PBEsol": 4.73}, "work_function_with_the_species_in_r²SCAN_eV": 5.07}, "lines": [{"line": "Cl 2p3/2", "atom": "Cl1", "which_is": "Cl, bonded to Si of the surface", "atoms_like_it_with_itself": 2, "bond_lengths_ang": {"surface Si": [2.09]}, "height_over_the_clean_face's_outermost_heavy_atom_ang": 2.1, "binding_energy_eV": {"r²SCAN": 198.61, "RPBE": 198.63, "PBEsol": 198.63}, "shifts": [{"from": "free Cl2's Cl bonded to Cl", "eV": {"r²SCAN": -4.59, "RPBE": -4.67, "PBEsol": -4.55}, "initial-state_part_in_r²SCAN_eV": -1.5, "final-state_part_in_r²SCAN_eV": -3.09}], "in_r²SCAN": {"bader_charge_without_and_with_the_hole_e": [-0.76, -0.08], "species'_gain_of_bader_electrons_with_the_hole": 0.34, "correction_for_the_hole's_images_already_included_eV": -0.03}}, {"line": "Si 2p3/2", "atom": "Si2", "which_is": "surface Si bonded to 4 Ni and Si, and to Cl of the species", "atoms_like_it_with_itself": 2, "bond_lengths_ang": {"Ni": [2.26, 2.37, 2.43, 2.44], "Si": [2.48], "species Cl": [2.09]}, "height_over_the_clean_face's_outermost_heavy_atom_ang": 0.1, "binding_energy_eV": {"r²SCAN": 99.84, "RPBE": 99.89, "PBEsol": 100.0}, "shifts": [{"from": "the substrate's own line", "eV": {"r²SCAN": 0.27, "RPBE": 0.22, "PBEsol": 0.23}, "initial-state_part_in_r²SCAN_eV": 0.18, "final-state_part_in_r²SCAN_eV": 0.09}], "in_r²SCAN": {"bader_charge_without_and_with_the_hole_e": [0.89, 0.11], "correction_for_the_hole's_images_already_included_eV": 0.0}}], "agreement_of_the_functionals": {"shifts_whose_sign_they_agree_on": 2, "shifts_whose_sign_they_disagree_on": 0, "their_mean_span": "0.09 eV, or 4% of the shifts' mean size"}, "clean_face's_top_atoms'_binding_energies_in_r²SCAN_eV": ["Si bonded to 4 Ni and Si, 0.0 Å deep: 98.99", "Si bonded to 5 Ni, 0.0 Å deep: 99.49", "Si bonded to 6 Ni and Si, 1.7 Å deep: 99.35"], "structure": {"about": "In Å, with z along the outward normal. The atoms with lines are numbered, and the rest of the species and the slab's nearest atoms follow.", "cell_ang": [[10.179, 0.0, 0.0], [0.0, 11.095, 0.0], [0.0, 0.0, 19.0]], "atoms": ["Cl1 0.00 0.00 0.00", "Si2 -0.38 0.67 -1.94", "Cl 5.09 0.00 0.00", "Si 4.71 0.67 -1.94", "Ni -2.08 2.16 -2.09", "Ni -1.95 -0.37 -3.39", "Ni 0.50 2.92 -2.20", "Ni 0.58 -0.95 -3.48", "Si 1.49 1.24 -3.46", "Si -1.08 3.14 -3.77", "Si -0.35 0.17 -5.26"]}, "run_times": ["the ground state of a slab in VASP, in PBEsol and then RPBE and then r²SCAN (82 atoms): 1,163 s on 16 vCPUs (Intel Xeon).", "a core hole of a slab in VASP, in PBEsol and then RPBE and then r²SCAN, 2 runs (82 atoms): 1,682 to 1,814 s each on 16 vCPUs (AMD EPYC, Intel Xeon)."]}